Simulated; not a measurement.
{"formula": "Hg2SeIBr", "space_group": "C2/m", "property": "orbital make-up of the electronic states", "method": {"name": "r²SCAN+rVV10, with Löwdin's projections of the states", "program": "our DFT code", "known_error": "In our tests on 61 crystals, our DFT code and VASP agreed within 0.05 eV on a centre and 1 point on a share nine times in ten, but another choice of orbitals often changes a share by 10 to 60% of itself, and typically moves a centre by 0.1 eV, or by 0.3 for an early metal's d and 0.7 for a metal's p."}, "notes": ["Our DFT code projects the states on free atoms' orbitals, made orthogonal by Löwdin's method, and our own script averages over energy, so counts and shares are approximate.", "A shell's centre is the mean energy of the middle 80% of its filled states, over all its element's atoms, and its marks are the means around their 10% and 90% points. Its count includes its share of the bonds, so a formally empty shell has one too.", "Energies are from the valence-band top, and states are counted down to −17 eV. A shell may have gaps between its marks, so its centre is a mean and needn't be a level. Weight in a distant band can pull a mark far out, and the centre too.", "The shares of the highest filled and the lowest empty state are means over any states that are degenerate with them. Those within 0.3 eV can differ, since a flatter band nearby can outweigh that state.", "These states are calculated without spin–orbit coupling, which would split Br 4p, Hg 5d, I 5p and Se 4p.", "The remaining notes are on the crystal's structure and ground state.", "The gap in r²SCAN+rVV10 is typically 20 to 30% too narrow, by our tests."], "caution": "Some of these results are doubtful; see the notes after them.", "structure": {"cell": {"a": 13.809, "b": 4.376, "c": 11.624, "beta": 111.8}, "sites": [["Hg", "4i", 0.0608, 0, 0.3672], ["Hg", "4i", 0.3455, 0, 0.1512], ["Se", "4i", 0.4617, 0, 0.7634], ["I", "4i", 0.1748, 0, 0.6211], ["Br", "4i", 0.1512, 0, 0.0532]], "relaxed_in": "r²SCAN+rVV10", "starting_structure": "a calculated one from the Alexandria database"}, "values": {"filled_shells": {"Hg 5d": {"electrons_per_atom": 9.9, "centre_eV": -6.33, "lower_mark_eV": -7.0, "upper_mark_eV": -5.5}, "Se 4p": {"electrons_per_atom": 4.7, "centre_eV": -2.21, "lower_mark_eV": -6.0, "upper_mark_eV": -0.5}, "I 5p": {"electrons_per_atom": 5.5, "centre_eV": -1.53, "lower_mark_eV": -4.1, "upper_mark_eV": -0.5}, "Br 4p": {"electrons_per_atom": 5.5, "centre_eV": -2.31, "lower_mark_eV": -4.8, "upper_mark_eV": -1.1}}, "shares_within_0.3_eV_of_the_valence_band_top_percent": {"I 5p": 46, "Se 4p": 42, "Hg 5d": 7, "Br 4p": 4, "the rest": 1}, "shares_within_0.3_eV_of_the_conduction_band_bottom_percent": {"Se 4p": 28, "I 5p": 6, "Br 4p": 6, "Hg 5d": 4, "the rest": 56}, "shares_of_the_highest_filled_state_percent": {"Se 4p": 46, "I 5p": 43, "Hg 5d": 8, "Br 4p": 2, "the rest": 1}, "shares_of_the_lowest_empty_state_percent": {"Se 4p": 28, "Br 4p": 6, "Hg 5d": 5, "I 5p": 4, "the rest": 57}}, "ground_state": {"method": "r²SCAN+rVV10", "program": "our DFT code", "energy_above_hull_meV_per_atom": 52, "magnetic_order": "none"}, "notes_on_the_results": {"notes": ["The rest of the states lies in shells that aren't named, such as most elements' outer s, or in no orbital, as between the atoms. At the conduction-band bottom it is so large that the named shells are a poor description. Most metals' empty p shells aren't projected on, so their neighbours' counts and shares take in part of that weight."]}, "run_times": {"this_property": ["Our DFT code, r²SCAN+rVV10 single point with density of states (10 atoms, 6×6×6 k-mesh, 14×14×14 k-mesh for the density of states): 2.5 min on 16 vCPUs (Intel Xeon)."]}}